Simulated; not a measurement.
{"formula": "In2CrF6", "space_group": "P-1", "property": "lattice thermal conductivity", "of": {"temperature_K": 300}, "method": {"name": "the phonons' Boltzmann equation with three-phonon, four-phonon and isotope scattering but none by spins, and wave-like tunnelling between branches, on forces from r²SCAN+U", "program": "The DFT code, phono3py 4.13 and FourPhonon 1.3, with our own scripts for the force constants", "known_error": "In our test of r²SCAN near 300 K on 7 crystals with such strongly damped phonons, it was typically a factor of 1.4 from the measured value, and mostly too low. None of those was a metal or a magnet, or held hydrogen."}, "notes": ["The crystal is taken as perfectly ordered, and any mixing of its elements on one kind of site, as in a solid solution, would usually lower the conductivity, and greatly if their masses differ widely.", "The conductivity is a mean over directions, for the perfect lattice as it is at 0 K, whether or not that survives to this temperature.", "The force constants were fitted to the forces in 78 randomly displaced supercells, with Born charges found by perturbation theory with PBEsol+U, on the crystal as relaxed in that, with a U of 2.8 eV on Cr.", "The forces are those of the antiferromagnetic state that was calculated, at 0 K. Heat that the spins carry is left out, and so is their scattering of phonons. That scattering would lower the lattice's part, above all where the spins are disordered. In our test at 300 K, MnF₂, MnO and MnTe, and NiO and Fe₂O₃ with a U, came out at 0.7 to 1.4 times their measured conductivities, but Cr₂O₃ at 3.4 times.", "The strongest bonds set the cubic forces' share, which says little of a loosely held atom.", "The carriers' medians are weighted by the heat that each mode carries, and that of the free path needn't be the product of the other two. These medians follow whichever modes still carry the heat, so more scattering can raise them.", "The carriers' speed along a direction is only its part that way, and the figures that name no direction are of the mean.", "Branches are counted from the lowest at each wavevector.", "The phonons' mesh has 1,089 wavevectors, and a listed mode's share of the heat is that of all its equivalent wavevectors together. The modes nearest Γ also stand for the longer waves that the mesh misses, so their shares, and those of the lowest frequencies, depend on the mesh.", "Tunnelling between branches is in the conductivity, and is left out of the shares of the heat and of the medians.", "An element's sites are numbered in the order in which the structure lists them.", "The heat capacity and the diffusivity too are the vibrations' alone.", "Wavevectors q are in the reciprocal axes of the conventional cell.", "The remaining notes are on the crystal's structure and ground state.", "In our tests on five chlorides and bromides, the gap in r²SCAN with a U was up to 1.5 eV too narrow. We have tested no fluoride, whose gap may be several eV too narrow.", "r²SCAN+U can choose the wrong magnetic order, or give one to a crystal that really has none."], "caution": "Some of these results are doubtful; see the notes after them.", "structure": {"cell": {"a": 5.016, "b": 5.027, "c": 5.645, "alpha": 74.39, "beta": 66.84, "gamma": 85.98}, "sites": [["In", "2i", 0.3915, 0.4189, 0.3446], ["Cr", "1a", 0, 0, 0], ["F", "2i", 0.042, 0.7626, 0.338], ["F", "2i", 0.2482, 0.3769, 0.0551], ["F", "2i", 0.3924, 0.9431, 0.7628]], "relaxed_in": "r²SCAN+U (U = 1 eV on Cr)", "starting_structure": "a calculated one from the Alexandria database"}, "values": {"conductivity_W_per_m_K": 1.7, "conductivity_by_axis_W_per_m_K": {"a": 1.7, "b": 1.2, "c": 2.0}, "principal_conductivities_W_per_m_K": [1.0, 2.0, 2.2], "isotopically_pure_conductivity_W_per_m_K": 1.7, "conductivity_in_100_nm_grains_W_per_m_K": 1.5, "conductivity_by_axis_within_one_100_nm_grain_W_per_m_K": {"a": 1.5, "b": 1.1, "c": 1.7}, "frequency_below_which_heat_is_carried_in_100_nm_grains_cm-1": {"50%": 54, "90%": 255}, "percent_of_heat_by_the_lowest_three_branches_in_100_nm_grains": 65, "lattice_thermal_diffusivity_mm2_per_s": 0.67, "isochoric_heat_capacity_MJ_per_m3_K": 2.61, "heat_carriers": {"median_free_path_nm": 7.0, "median_speed_km_per_s": 2.0, "median_lifetime_ps": 3.4, "percent_of_heat_capacity_that_carries_half_the_heat": 1.3}, "heat_carriers_along_the_best_direction": {"median_speed_km_per_s": 1.6, "median_lifetime_ps": 3.7, "percent_of_heat_capacity_that_carries_half_the_heat": 0.78}, "heat_carriers_along_the_worst_direction": {"median_speed_km_per_s": 1.3, "median_lifetime_ps": 3.9, "percent_of_heat_capacity_that_carries_half_the_heat": 0.66}, "frequency_below_which_heat_is_carried_cm-1": {"50%": 47, "90%": 232}, "percent_of_heat_by_frequency_cm-1": {"0 to 50": 53, "50 to 100": 22, "100 to 150": 9, "150 to 200": 4, "200 to 250": 3, "250 to 300": 2, "300 to 350": 2, "over 350": 5}, "percent_of_heat_by_branch": {"1": 20, "2": 25, "3": 25, "4": 2, "5": 3, "6": 3, "7 to 27": 22}, "modes_that_carry_the_most_heat": [{"branch": 3, "at": "q = (1/11, 0, 0)", "equivalent_wavevectors": 2, "frequency_cm-1": 26, "speed_km_per_s": 4.0, "lifetime_ps": 21, "percent_of_heat": 2.7}, {"branch": 3, "at": "q = (0, 1/11, 0)", "equivalent_wavevectors": 2, "frequency_cm-1": 20, "speed_km_per_s": 3.5, "lifetime_ps": 23, "percent_of_heat": 2.2}, {"branch": 3, "at": "q = (1/11, 0, 1/9)", "equivalent_wavevectors": 2, "frequency_cm-1": 33, "speed_km_per_s": 3.8, "lifetime_ps": 15, "percent_of_heat": 1.9}, {"branch": 3, "at": "q = (0, 1/11, 1/9)", "equivalent_wavevectors": 2, "frequency_cm-1": 36, "speed_km_per_s": 4.6, "lifetime_ps": 11, "percent_of_heat": 1.8}, {"branch": 2, "at": "q = (1/11, 0, 0)", "equivalent_wavevectors": 2, "frequency_cm-1": 17, "speed_km_per_s": 3.0, "lifetime_ps": 24, "percent_of_heat": 1.8}, {"branch": 2, "at": "q = (0, 0, 1/9)", "equivalent_wavevectors": 2, "frequency_cm-1": 16, "speed_km_per_s": 2.2, "lifetime_ps": 42, "percent_of_heat": 1.7}, {"branch": 3, "at": "q = (0, 0, 1/9)", "equivalent_wavevectors": 2, "frequency_cm-1": 37, "speed_km_per_s": 4.6, "lifetime_ps": 7.5, "percent_of_heat": 1.3}, {"branch": 1, "at": "q = (0, 0, 1/9)", "equivalent_wavevectors": 2, "frequency_cm-1": 13, "speed_km_per_s": 1.9, "lifetime_ps": 36, "percent_of_heat": 1.1}], "heat_capacity_weighted_anharmonic_linewidth_percent_of_frequency": 6.2, "cubic_forces_at_classical_thermal_displacements_percent_of_harmonic": 22, "four_phonon_percent_of_heat_carrying_phonons_scattering": 14, "tunnelling_percent_of_conductivity": 23}, "ground_state": {"method": "r²SCAN+U", "program": "dft", "energy_above_hull_meV_per_atom": 32, "magnetic_order": "antiferromagnetic"}, "notes_on_the_results": {"notes": ["The direction of the lowest principal value lies 29° from b.", "The conductivity would be 13% higher without four-phonon scattering, and unchanged in the relaxation-time approximation.", "Our own correction for the longest sound waves, which phono3py's mesh samples poorly, gives 9% of the conductivity.", "The grains' walls are taken to scatter every phonon. The conductivity in grains includes 0.39 W/(m K) of tunnelling, which was calculated again with the walls' scattering added to the modes' widths. The values by axis within one grain include tunnelling.", "Tunnelling isn't calculated again for the mean values without four-phonon scattering and with one isotope of each element, but is held at 0.39 W/(m K).", "By the fitted force constants, the lowest optical mode at Γ is 83 cm⁻¹, moving the atoms mostly along b, with 87% of its kinetic energy on In and 13% on F (10% on F3); and the lowest mode of the waves that double the cell, at q = (0, 0, 1/2), is 41 cm⁻¹, with 67% of its kinetic energy on In and 24% on F (12% on F2). A mode can be low because its atoms are heavy, so these shares needn't show which atom is held most loosely.", "At 300 K its phonons are strongly damped. Heat then also shifts their frequencies, which is left out, and can change the value by a third or more.", "A separate calculation of its harmonic spectrum, by frozen waves, found no imaginary mode at its own wavevectors."]}, "run_times": {"this_property": ["Drawing of randomly displaced supercells: 3 s on 4 vCPUs (Intel Xeon).", "r²SCAN+U single point, 82 runs (spin-polarised): from 19 s (54 atoms, 2×2×2 k-mesh) to 80 s (90 atoms, 12 k-points) on 16 vCPUs (AMD EPYC), summing to 55 min.", "PBEsol+U single point, 4 runs (18 atoms, spin-polarised): from 9 s (24 k-points, light settings) to 15 s (40 k-points) on 4 vCPUs (AMD EPYC), summing to 48 s.", "PBEsol+U single point (18 atoms, 168 k-points, spin-polarised): 18 s on 16 vCPUs (AMD EPYC).", "PBEsol+U search for the lowest filling of the orbitals, 2 runs (18 atoms, 12 k-points, spin-polarised, light settings): 6 to 8 s each on 4 vCPUs (AMD EPYC).", "PBEsol+U relaxation (18 atoms, 40 k-points, spin-polarised, 7 steps): 16 s on 16 vCPUs (AMD EPYC).", "PBEsol+U single point with band energies, 2 runs (18 atoms, 168 k-points, spin-polarised): 18 s (bands at 29 k-points) and 29 s (bands at 155 k-points) on 16 vCPUs (AMD EPYC).", "PBEsol+U DFPT permittivity and Born charges with their ground state (18 atoms, 72 k-points, further k-points of its own for the field's response, spin-polarised): 56 s on 16 vCPUs (AMD EPYC).", "phono3py and FourPhonon, phonon Boltzmann transport with three-phonon scattering and randomly sampled four-phonon processes, after a fit of force constants to given forces (9 atoms, 1,089 three-phonon q-points): 9.8 min on 16 vCPUs (AMD EPYC).", "Together these used 18 vCPU-hours."]}}